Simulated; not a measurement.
{"material": "amorphous Co₇₆B₁₃Zr₁₁", "nominal_atomic_percent": {"B": 13.0, "Co": 76.0, "Zr": 11.0}, "how_its_cells_were_made": "The learned potential PET-OMat-S 1.0 cooled 4 melts of about 100 atoms (starting temperature 2800 to 3400 K) at 77 to 94 K/ps, with its pressure corrected to DFT's, to 45% of their starting temperature, and then to 300 K in a few ps. VASP, in r²SCAN at one k-point, with collinear spin from a ferromagnetic start, then relaxed each glass's atoms and volume at 0 K. So fast a quench leaves more disorder than a real glass has, and the composition may really crystallise or unmix.", "cell": "Number 3 of 4. One cell's values scatter about the glass's.", "atoms_in_the_cell": {"B": 13, "Co": 75, "Zr": 11}, "structure": {"method": "A learned potential's quench, relaxed in r²SCAN by VASP.", "cubic_cell_side_angstrom": 10.403, "positions_angstrom": {"B": [[8.41, 1.58, 7.16], [2.1, 8.45, 8.47], [0.49, 7.18, 4.69], [8.25, 9.73, 9.02], [5.87, 0.6, 6.12], [6.13, 3.2, 0.74], [1.79, 1.81, 4.77], [1.94, 4.75, 1.89], [5.69, 8.78, 0.5], [3.19, 5.87, 6.6], [3.06, 1.29, 8.9], [9.6, 4.37, 6.8], [1.57, 7.95, 1.95]], "Co": [[7.59, 4.98, 6.69], [6.59, 2.51, 6.62], [7.39, 8.87, 4.25], [8.71, 2.85, 5.61], [8.76, 5.91, 1.51], [8.44, 8.02, 10.07], [5.99, 8.92, 6.14], [6.4, 5.07, 1.13], [6.5, 6.55, 5.33], [6.48, 6.87, 10.16], [10.09, 8.94, 5.54], [0.81, 8.9, 3.47], [5.04, 7.16, 1.72], [0.84, 6.26, 2.8], [5.19, 4.46, 6.44], [7.41, 7.98, 1.82], [10.39, 4.08, 1.66], [1.72, 5.62, 5.08], [8.0, 0.16, 5.73], [6.51, 2.03, 9.55], [9.95, 6.35, 6.39], [6.18, 4.31, 8.95], [3.94, 7.56, 5.69], [10.25, 9.39, 9.58], [1.71, 7.62, 6.45], [8.19, 3.61, 0.23], [3.85, 4.06, 1.61], [2.78, 3.89, 6.32], [4.72, 0.27, 9.82], [9.5, 0.04, 7.59], [9.91, 1.81, 1.08], [0.7, 3.39, 5.57], [0.49, 5.92, 0.2], [2.68, 6.58, 8.53], [0.81, 1.1, 9.15], [3.53, 1.53, 3.06], [6.29, 8.79, 8.89], [10.3, 2.45, 7.51], [3.79, 4.56, 8.26], [7.09, 10.23, 0.19], [7.53, 1.66, 1.46], [6.66, 4.12, 4.66], [1.21, 0.89, 3.05], [8.82, 1.35, 9.49], [9.81, 2.39, 3.47], [9.1, 7.56, 3.6], [8.0, 3.7, 2.58], [1.66, 7.94, 10.39], [2.26, 4.63, 10.16], [4.66, 10.06, 4.49], [0.04, 3.48, 9.7], [5.61, 3.35, 2.78], [5.33, 7.97, 3.82], [0.31, 7.38, 8.47], [10.0, 7.92, 1.36], [0.98, 5.03, 7.76], [0.93, 9.98, 1.17], [2.43, 10.0, 9.64], [8.23, 3.28, 8.21], [6.92, 6.04, 3.13], [2.32, 10.13, 4.91], [6.08, 9.87, 2.3], [10.4, 0.93, 5.39], [2.12, 3.0, 8.5], [4.6, 2.05, 7.79], [4.07, 8.09, 9.88], [1.78, 3.49, 3.46], [6.83, 0.38, 7.9], [2.09, 1.47, 6.78], [2.77, 7.64, 3.71], [4.44, 5.61, 10.22], [4.29, 2.97, 9.93], [5.1, 1.53, 1.35], [2.86, 6.49, 1.37], [1.21, 9.8, 7.25]], "Zr": [[2.14, 2.13, 0.87], [4.21, 2.23, 5.21], [5.37, 6.68, 7.77], [4.12, 5.38, 3.97], [3.48, 9.51, 1.84], [9.04, 10.14, 2.59], [8.2, 8.09, 7.06], [8.76, 5.63, 9.02], [3.96, 9.79, 7.36], [9.35, 5.06, 4.27], [6.85, 1.45, 3.96]]}}, "density": {"method": "The volume that VASP's r²SCAN gave after the learned potential's quench.", "known_error": "Against 31 measured amorphous metals it was 3% high on average, and its root-mean-square error in a change was 9%.", "g_per_cm3": 8.21}}